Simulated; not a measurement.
{"step": "Ru(CH3C(O)CHC(CH2)O)(acac)2* → Ru(acac)2* + CH3C(O)CHC(CH2)O*", "abbreviations": {"acac": "acetylacetonate, C5H7O2"}, "face": "Ru(0001)", "about": "Part of a network of reactions for the thermal atomic layer deposition of Ru on itself. The slab was cut from the crystal at rev-vdW-DF2's lattice (a = 2.711, c = 4.276 Å), and is 6.4 Å thick, with its lowest 50% of atoms held. In rev-vdW-DF2's tests of this slab with Cl, CO and an adatom, a finer k-mesh than the energies' moved an energy of adsorption by up to 0.01 eV (0.5%), a wider cell (where the site was the same) by 0.01 eV (0.6%), and more held layers by 0.07 eV (3.3%), where the percentages are of those energies' mean size.", "method": "Plane-wave PAW DFT in our DFT code. rev-vdW-DF2 made the structures and vibrations, from starts that learned potentials proposed, and r²SCAN+rVV10, optB88-vdW and RPBE are single points on those structures. optB88-vdW is close kin to rev-vdW-DF2, so their agreement shows little, and RPBE has no dispersion, so it binds large fragments too weakly. A star marks what is adsorbed. Each fragment is alone in its cell on a clean face, where a film that grows is crowded and rough. Energies are electronic, with no zero-point energy unless they say so. The slab is Ru100, with its lowest 50 atoms held, in a cell of 1.59 nm² by 27.5 Å, with a dipole correction. Its k-mesh is 2×2 shifted for structures and 3×3 shifted for energies, which are extrapolated from a Gaussian smearing of 0.2 eV. Each energy had a search for lower electronic states. rev-vdW-DF2's also tested for a magnet, and the other methods have spin only where it found one. Wavenumbers are with the slab held still, so by the reduced mass the stretch of a bond to one of its atoms is too low, by up to about half where that atom is much the lighter. Reactants and products are each at their lowest found, and apart, from runs that aren't among those timed here. Atoms count as bonded within 1.22 times the sum of their covalent radii plus 0.1 Å, and hollows of different stacking aren't told apart.", "search": "The learned potential PET-MAD began 32 scans, and refined the lowest, which it also tried at 24 other places. Another learned potential climbed from 32 copies of the lowest tops. DFT tried 3 of the lowest paths, and a lower one may exist. Moves between sites and conformers are taken to be faster than the step. One calculator jumped between all these structures, which is the likely cause of any warning on its trajectory's energy.", "known_errors": ["Against 15 barriers of small molecules on Ru, Rh, Ir and NiAl, derived from measurements (three are those of functionals that match molecular beams, one of them RPBE), the mean absolute error was 0.41 eV (46% of the mean size) in rev-vdW-DF2, 0.50 (55%) in r²SCAN+rVV10, 0.35 (39%) in optB88-vdW and 0.16 (18%) in RPBE. On average rev-vdW-DF2 put the 7 from the gas 0.56 eV (77%) too low, the 5 splittings on the surface 0.29 eV (31%) too low and the 3 recombinations 0.28 eV (22%) too high. In rev-vdW-DF2, 29 differences between them of over 0.2 eV (0.87 on average) were 58% off, and 86% had the right sign. So rev-vdW-DF2 missed our pass mark (0.2 eV and 25%, with differences under 50% off and 85% right in sign). RPBE met it. Trends between faces are barely tested. No measured case had a halogen, a precursor or a large ligand, or was on Mo or a silicide.", "In all 26 whole reactions that were checked against tabulated enthalpies (of metal halides, carbonyls and RuO₄), all four methods put the way from the gaseous precursor to the film too far uphill, by a mean 1.6 to 1.9 eV a molecule (47% to 57% of the mean size). Their spread doesn't show this error, and how it's shared among the steps is unknown.", "A random 162 steps were searched again on PET-MAD alone, about three times as hard and from another seed. In rev-vdW-DF2 its top was over 0.1 eV lower (about 14% of a typical barrier) in 24, and that much higher in 11. Only 10 of the lower ones were converged saddles that lead to the products, and those were at most 0.5 eV lower.", "As a test of the program alone, VASP made r²SCAN+rVV10 single points on the same structures for 1099 steps of smaller fragments without spin. Its barriers differed from our DFT code's by a mean 0.004 eV (0.6% of their mean size), and by at most 0.03."], "outcome": "The top is a saddle that was converged on DFT's forces, with a negative curvature along its mode. DFT relaxations from its two sides gave the structures before and after it. Those could stop at 0.05 eV/Å, so either may be a shelf and no true minimum.", "top_above_the_reactants_eV": {"rev-vdW-DF2": 0.59, "r²SCAN+rVV10": 0.82, "optB88-vdW": 0.57, "RPBE": 0.37, "range": "0.45 eV, 77% of their mean size (0.25 eV without RPBE)"}, "reaction_energy_eV": {"rev-vdW-DF2": -0.54, "r²SCAN+rVV10": -0.44, "optB88-vdW": -0.43, "RPBE": -0.67, "range": "0.24 eV, 46% of their mean size (0.11 eV without RPBE)", "signs": "agree"}, "rates": {"about": "By transition-state theory, at kT/h over the highest in free energy of the top and the two sides, with no tunnelling, diffusion or count of equivalent paths. Where two fragments meet, a constant is per site, and is to be multiplied by both coverages. The adsorbate's atoms vibrate harmonically on a rigid slab, with imaginary modes and those under 50 cm⁻¹ raised to that, which understates the entropy of what is loosely bound.", "°C": [200, 300, 400], "forward": {"rev-vdW-DF2_zero_point_change_to_the_top_eV": -0.02, "rev-vdW-DF2_prefactor_over_the_top_at_300_°C_per_s": "1.3e+13", "log10_rate_constant_per_s": {"rev-vdW-DF2": [7.0, 8.1, 8.9], "r²SCAN+rVV10": [4.5, 6.1, 7.2], "optB88-vdW": [7.3, 8.3, 9.1], "RPBE": [9.4, 10.1, 10.6], "range": [4.9, 4.0, 3.4], "range_without_RPBE": [2.8, 2.2, 1.9]}}, "backward": {"rev-vdW-DF2_zero_point_change_to_the_top_eV": -0.03, "rev-vdW-DF2_prefactor_over_the_top_at_300_°C_per_s": "1.1e+14", "log10_rate_constant_per_s": {"rev-vdW-DF2": [2.2, 4.4, 5.8], "r²SCAN+rVV10": [0.9, 3.2, 4.9], "optB88-vdW": [3.6, 5.5, 6.8], "RPBE": [3.2, 5.2, 6.5], "range": [2.7, 2.3, 1.9], "range_without_RPBE": [2.7, 2.3, 1.9]}}}, "in_rev-vdW-DF2": {"apart": {"Ru(CH3C(O)CHC(CH2)O)(acac)2*": "Ru to 2 Ru; C to 1 Ru (×6); O to 1 Ru (×5); H to 1 Ru", "Ru(acac)2*": "Ru to 3 Ru; C to 1 Ru (×6); O to 1 Ru (×4)", "CH3C(O)CHC(CH2)O*": "C to 1 Ru (×2); O to 1 Ru (×2)"}, "along_the_path": {"before": {"eV_against_the_top_on_the_structures_mesh": -0.2, "parting_Ru1–O14_Å": 2.18, "bonded": "Ru to 3 Ru; C to 1 Ru (×6); O to 1 Ru (×6); H to 1 Ru; C to 2 Ru"}, "top": {"eV_against_the_top_on_the_structures_mesh": 0.0, "parting_Ru1–O14_Å": 2.77, "bonded": "Ru to 3 Ru; C to 1 Ru (×6); O to 1 Ru (×5)"}, "after": {"eV_against_the_top_on_the_structures_mesh": -0.05, "parting_Ru1–O14_Å": 3.15, "bonded": "Ru to 3 Ru; C to 1 Ru (×6); O to 1 Ru (×5)"}}, "at_the_top": {"bonds_to_the_slab_Å": {"Ru1–Ru(s)": [2.46, 2.59, 2.87], "C2–Ru(s)": [2.19], "O6–Ru(s)": [2.06], "C7–Ru(s)": [2.2], "O14–Ru(s)": [2.1], "O20–Ru(s)": [2.1], "C21–Ru(s)": [2.25], "C23–Ru(s)": [2.11], "O28–Ru(s)": [2.29], "C35–Ru(s)": [2.31], "C37–Ru(s)": [2.16], "O42–Ru(s)": [2.1]}, "own_bonds_Å": {"C2–C5": 1.45, "C5–O6": 1.31, "C5–C7": 1.46, "C7–C9": 1.44, "C9–C10": 1.5, "C9–O14": 1.31, "C15–C19": 1.5, "C19–O20": 1.29, "C19–C21": 1.45, "C21–C23": 1.51, "C23–C24": 1.51, "Ru1–O28": 2.04, "C23–O28": 1.39, "C29–C33": 1.51, "Ru1–O34": 1.99, "C33–O34": 1.31, "C33–C35": 1.42, "C35–C37": 1.49, "C37–C38": 1.52, "Ru1–O42": 2.03, "C37–O42": 1.42}, "bader_charge_e": -2.06, "bader_charges_e": {"Ru1": 0.85, "C2": -0.16, "C5": 0.65, "O6": -1.05, "C7": -0.14, "C9": 0.66, "C10": -0.03, "O14": -1.07, "C15": 0.01, "C19": 0.73, "O20": -1.09, "C21": -0.18, "C23": 0.42, "C24": 0.01, "O28": -1.0, "C29": 0.03, "C33": 0.64, "O34": -1.06, "C35": -0.13, "C37": 0.35, "C38": 0.03, "O42": -0.97}, "work_function_eV": {"clean": 5.29, "with_it": 4.05}, "d_band_centre_of_the_bonded_atoms_when_clean_eV": -1.46, "largest_move_of_a_slab_atom_Å": 0.14, "wavenumbers_cm-1": "55i 53 56 76 88 105 110 116 123 125 131 150 158 163 164 174 191 194 212 215 227 234 238 252 259 270 278 285 293 300 319 322 344 355 371 391 396 401 411 424 436 471 477 483 509 525 553 568 581 614 626 630 666 675 747 771 788 817 856 862 882 885 902 907 930 933 950 967 972 978 988 992 995 998 1003 1049 1080 1124 1125 1155 1167 1188 1205 1279 1311 1315 1325 1331 1335 1338 1340 1347 1367 1375 1377 1390 1399 1404 1406 1409 1414 1417 1421 1423 1427 1443 2524 2892 2898 2917 2922 2932 2965 2980 2983 2987 2990 3009 3011 3028 3030 3045 3046 3057 3058 3069", "structure_Å": "Ru1 0.00 0.00 2.11; C2 6.31 -3.50 2.23; H3 7.12 -2.92 2.69; H4 6.22 -4.52 2.63; C5 5.03 -2.83 2.14; O6 3.93 -3.55 2.06; C7 4.96 -1.38 2.23; H8 5.83 -0.89 2.68; C9 3.75 -0.59 2.23; C10 3.83 0.84 2.66; H11 3.36 1.58 1.94; H12 4.85 1.18 2.91; H13 3.15 0.99 3.52; O14 2.55 -1.10 2.10; C15 2.10 5.64 3.48; H16 1.42 6.50 3.48; H17 2.03 5.14 4.46; H18 3.14 5.98 3.34; C19 1.75 4.64 2.41; O20 2.67 3.81 2.06; C21 0.36 4.42 2.06; H22 -0.32 5.16 2.50; C23 -0.24 3.04 2.14; C24 -1.45 2.99 3.05; H25 -1.11 2.88 4.10; H26 -2.03 3.92 2.96; H27 -2.11 2.14 2.82; O28 0.61 1.95 2.22; C29 -4.10 -0.39 3.29; H30 -4.02 -0.46 4.39; H31 -4.91 -1.03 2.94; H32 -4.34 0.66 3.04; C33 -2.78 -0.80 2.69; O34 -1.81 0.05 2.94; C35 -2.61 -2.12 2.18; H36 -3.45 -2.78 2.41; C37 -1.32 -2.85 2.06; C38 -1.05 -3.90 3.11; H39 -0.12 -4.43 2.89; H40 -1.87 -4.64 3.13; H41 -0.97 -3.43 4.11; O42 -0.18 -2.01 1.93; Ru(s) -0.26 -1.22 -0.01; Ru(s) -1.61 1.11 0.02; Ru(s) 1.04 1.24 0.09; Ru(s) 6.54 -3.56 0.06; Ru(s) 3.78 -3.57 0.01; Ru(s) 5.17 -1.17 0.05; Ru(s) 2.44 -1.19 0.00; Ru(s) 2.52 3.51 -0.02; Ru(s) -0.31 3.55 0.09; Ru(s) -3.00 -1.20 0.09; Ru(s) -1.61 -3.55 0.04"}}, "notes": ["Whatever has over nine atoms other than H is in a wider cell than the rest. Each energy is taken against its own cell's clean slab."], "run_times": ["a search for a fragment's poses with the learned potential PET-MAD (142 atoms): 916 s on 16 vCPUs (AMD EPYC).", "a search for a step's saddles with the learned potential PET-MAD (142 atoms): 2,285 s on 16 vCPUs (AMD EPYC).", "rev-vdW-DF2 search for a saddle and its ends in our DFT code, with the learned potential PET-MAD choosing the steps, 2 runs (142 atoms): 1,012 to 1,419 s each on 16 vCPUs (AMD EPYC).", "rev-vdW-DF2 relaxation of a slab in our DFT code (100 atoms): 82 s on 16 vCPUs (AMD EPYC).", "rev-vdW-DF2 single point on a slab in our DFT code, with a search for lower electronic states, 3 runs (100 to 142 atoms): 43 to 1,125 s each on 16 vCPUs (AMD EPYC).", "r²SCAN+rVV10 single point on a slab in our DFT code, with a search for lower electronic states, 2 runs (100 to 142 atoms): 330 to 730 s each on 16 vCPUs (AMD EPYC).", "optB88-vdW single point on a slab in our DFT code, with a search for lower electronic states, 2 runs (100 to 142 atoms): 94 to 188 s each on 16 vCPUs (AMD EPYC).", "RPBE single point on a slab in our DFT code, with a search for lower electronic states, 2 runs (100 to 142 atoms): 73 to 156 s each on 16 vCPUs (AMD EPYC).", "searches for saddles and their ends with a learned potential, and not DFT (142 atoms): 34 s on one shared H100.", "rev-vdW-DF2 force constants of an adsorbate by finite differences in our DFT code, 7 runs (142 atoms): 1,670 to 2,350 s each on 16 vCPUs (AMD EPYC)."]}